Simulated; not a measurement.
{"formula": "K4Co3F12", "space_group": "C2/m", "property": "magnetic ordering temperature, exchange couplings and magnons", "method": {"name": "r²SCAN+U (U = 2.3 eV on Co) fit to collinear orders' energies, with a classical Monte Carlo", "program": "The DFT code and UppASD 6.0.2", "known_error": "On oxides and fluorides with a U it was mostly too low, and came within a quarter of the measured ordering temperature for 7 of 9 in our first test but only 1 of 11 in a second, where it gave 0.1 to 2 times the measured one, and it was far too high for a ferromagnetic iodide."}, "notes": ["These values belong to the calculated collinear order, which may well not be the real one, and another order would have others.", "The couplings are from the energies of collinear orders, with the relaxed crystal held. 24 runs were made, in cells of up to 38 atoms. The k-meshes have 16 to 32 points.", "The Curie–Weiss temperature is much rougher than an ordering temperature, and can have the wrong sign where couplings compete.", "A coupling's neighbours are the number of such pairs that an atom of its first site has, on average.", "With a U the couplings and magnons may still be too strong. Classical spins order too low, which can hide that in the temperature.", "An element's sites are numbered as they come in the structure.", "The remaining notes are on the crystal's structure and ground state.", "In our tests on five chlorides and bromides, the gap in r²SCAN with a U was up to 1.5 eV too narrow. We have tested no fluoride, whose gap may be several eV too narrow.", "r²SCAN+U can choose the wrong magnetic order, or give one to a crystal that really has none.", "With a U, an order of the d orbitals can distort a crystal far more than it really does."], "caution": "Some of these results are doubtful; see the notes after them.", "values": {"curie_temperature_K": 98, "mean_field_temperature_K": 236, "curie_weiss_temperature_K": -221, "model_keeps_the_order": true, "magnon_bandwidth_meV": 59, "spin_wave_stiffness_meV_Å2": 30, "exchange_stiffness_pJ_per_m": 0.23, "mean_spins_with_what_they_induce_μB": {"Co1": 3.0, "Co2": 4.0}, "chief_couplings": [{"pair": "Co1–Co2", "distance_Å": 4.04, "neighbours": 4, "spins": "opposed", "J_meV": -15.8}, {"pair": "Co1–Co2", "distance_Å": 4.06, "neighbours": 2, "spins": "opposed", "J_meV": -13.7}, {"pair": "Co1–Co2", "distance_Å": 6.98, "neighbours": 2, "spins": "opposed", "J_meV": 0.03}, {"pair": "Co1–Co1", "distance_Å": 5.7, "neighbours": 2, "spins": "parallel", "J_meV": -0.22}, {"pair": "Co1–Co1", "distance_Å": 5.7, "neighbours": 4, "spins": "parallel", "J_meV": -0.12}, {"pair": "Co2–Co2", "distance_Å": 5.7, "neighbours": 2, "spins": "parallel", "J_meV": -0.6}, {"pair": "Co2–Co2", "distance_Å": 5.7, "neighbours": 4, "spins": "parallel", "J_meV": -0.42}, {"pair": "Co2–Co2", "distance_Å": 5.73, "neighbours": 1, "spins": "parallel", "J_meV": -0.9}, {"pair": "Co2–Co2", "distance_Å": 5.75, "neighbours": 2, "spins": "parallel", "J_meV": -0.6}, {"pair": "Co2–Co2", "distance_Å": 7.25, "neighbours": 2, "spins": "parallel", "J_meV": 0.01}, {"pair": "Co2–Co2", "distance_Å": 8.07, "neighbours": 2, "spins": "parallel", "J_meV": -0.12}]}, "structure": {"cell": {"a": 9.884, "b": 5.689, "c": 9.769, "beta": 109.32}, "sites": [["K", "4i", 0.1391, 0, 0.4122], ["K", "4i", 0.29, 0, 0.8662], ["Co", "2a", 0, 0, 0], ["Co", "4i", 0.4182, 0, 0.2551], ["F", "4i", 0.2086, 0, 0.1278], ["F", "4i", 0.3833, 0, 0.6409], ["F", "8j", 0.0489, 0.2612, 0.8807], ["F", "8j", 0.1224, 0.2516, 0.6447]], "relaxed_in": "r²SCAN+U (U = 2.3 eV on Co)", "starting_structure": "a guess, made by putting other elements into another crystal's structure, and relaxing or resizing it with learned potentials"}, "ground_state": {"method": "r²SCAN+U", "program": "dft", "energy_above_hull_meV_per_atom": 4, "magnetic_order": "ferrimagnetic", "kind_of_order_is_decided_in_this_method": false}, "notes_on_the_results": {"notes": ["They are fitted to E = −Σ J e·e over pairs of unit vectors, so a positive J favours parallel spins. There are 15 couplings, out to 8.1 Å, which take in those of longer bonds. Of the couplings, 4 are too small to tell from none, and taken as none. The fit has no separate term for 2 bonds within that reach, the shortest at 6.99 Å, so their couplings are either missing or taken in by others. The fit misses the energies by 0.01 meV per spin, where those energies span 60 meV per spin.", "All of one atom's couplings add up to: Co1 +89.6, Co2 +40.1 meV. In such a sum each counts as positive where it favours this order. In the model, parallel spins lie 60 meV per spin above this order, with the structure held.", "In the model this order is stable against every small turn, so no spiral, canting or other order lies lower.", "In one direction its order has next to no stiffness, since its layers or chains are hardly coupled or since couplings cancel, and a lone layer or chain of such spins never quite orders. So the Monte Carlo's figure is only an estimate: the temperature at which the order spreads across the finite sample that was simulated, or across one of its layers. Whether and where the real crystal orders would depend on its anisotropy and on quantum fluctuations, which are left out. In a ferrimagnet the Curie–Weiss temperature describes only the susceptibility far above the transition, and says little about the transition itself.", "The magnons are from linear spin-wave theory without anisotropy. Their stiffness is the geometric mean of three principal values that run from 0.93 to 170 meV Å².", "With the same couplings, quantum spins that all had one S would have mean-field and Curie–Weiss temperatures (S + 1)/S times as large as these classical ones. But the model's moments differ in size, and if the real spins do too, no such factor holds.", "The remaining notes are on the crystal's structure and ground state.", "The crystal's relaxation began in space group R-3m with 19 atoms in the primitive cell, and didn't keep that symmetry.", "The magnetic order is undecided, since the lowest states are too close to rank with confidence."]}, "run_times": {"this_property": ["r²SCAN+U single point, 3 runs (19 atoms, 32 k-points, spin-polarised): 39 to 74 s each on 4 vCPUs (Intel Xeon), summing to 2.7 min.", "r²SCAN+U single point, 21 runs (38 atoms, 16 k-points, spin-polarised): 11 to 44 s each on 16 vCPUs, summing to 10 min.", "UppASD, classical Heisenberg Monte Carlo temperature scan with the model's ground state and spin waves (3 spins and 24 couplings per cell, supercells of some thousands of spins): 63 s on 16 vCPUs (Intel Xeon).", "Together these used 3.1 vCPU-hours."]}}